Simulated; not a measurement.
{"material": "ScPd on diamond(111)", "family": "contacts to diamond", "design": {"semiconductor": "diamond", "face": "(111)", "contact": "ScPd", "termination": null}, "name": "ScPd on diamond(111)", "semiconductor": "diamond", "semiconductor_face": "(111)", "contact": "ScPd", "contact_structure": "relaxed from COD 1523179", "contact_space_group": "Pm-3m", "spin": "none, so any magnetic order is left out", "terminating_element": null, "segregated_element": null, "method": "Periodic cells of alternating semiconductor and contact, each with two interfaces and its own orientation of the contact, which takes the strain. The learned potential PET-MAD chose each cell's endings and arrangement. Our DFT code then relaxed all but the semiconductor's middle in r²SCAN (PAW, 480 eV). A barrier joins r²SCAN's Fermi level to the bulk's HSE06 band edges through the electrostatic potential in that middle, with spin–orbit coupling in the valence edge. It and the interface energy are means of the cell's two interfaces. The interface energy is against the bulk semiconductor and the strained contact, whose strain energy is the learned potential's, at the chemical potentials given, which are in the middle of any range that is left free, and against the pure element for any added atoms. That with no reservoir has each cell at the potentials that favour it least, of those that the two crystals allow. A relaxation has settled once its forces are under 0.12 eV/Å and the next step promises under 0.03 eV, or once they are under 0.35 eV/Å and two steps have gained under 0.03 eV.", "check_against_measurements": {"summary": "This method failed its comparison with measurements on such contacts. Against published hole barriers of 38 contacts on bare or terminated diamond, it was 0.62 eV off (root mean square), and 0.31 eV too high on average. The difference between two contacts or terminations was 0.66 eV off, which ties with the 0.67 eV of predicting none. Compounds and interface energies are unchecked. That comparison came before terminated faces were made to keep their order, and a rerun of most of those cases was no better. The calculated gap is 5.30 eV, against a measured 5.47 (as quoted by Baumann and Nemanich, Journal of Applied Physics 83, 2072, 1998). So these values are this method's, and aren't known to be a real contact's.", "properties": {}}, "notes": ["with one cell, the barrier is that of the arrangement found, and another search could give a different one", "every interface is clean and at 0 K; the search lets the outer 3 to 4 Å of each crystal mix, which for a reactive metal can take up most or all of the contact, as that may be only 11 Å thick", "the search is short and can miss the lowest arrangement, and the barriers have no image lowering or band bending", "the k-mesh is shifted to leave out the zone's centre, so states at a band's very edge aren't sampled; a negative barrier means that the Fermi level lies in the band, and its size is rough", "VASP supplied the band edges' small steps from the k-mesh to the true extrema, and the spin–orbit shift"], "electron_barrier_eV": 4.12, "hole_barrier_eV": 1.18, "hse06_band_gap_eV": 5.3, "interface_energy_J_per_m2": 1.93, "interface_energy_with_no_reservoir_J_per_m2": 2.69, "values_are": "means over the cells", "cells_without_a_result": 0, "barrier_standard_error_eV": 0.14, "barrier_standard_error_is": "from the 0.14 eV by which such a contact's cells usually scatter", "chemical_potentials_against_the_elements_eV": {"C": 0.0, "Sc": -0.93, "Pd": -0.93}, "cells": [{"contact_face": "(100)", "contact_strains_percent": [-2.7, -6.4], "area_angstrom2": 49.4, "formula": "C180Pd20Sc25", "electron_barrier_eV": 4.12, "hole_barrier_eV": 1.18, "interface_energy_J_per_m2": 1.93, "k_mesh": [6, 2, 1], "largest_force_eV_per_angstrom": 0.3, "relaxation_settled": true, "thickest_mixed_layer_angstrom": 0.0, "contact_atoms": 45, "contact_atoms_over_3.6_angstrom_from_the_semiconductors": 35, "structure_from_the_learned_potential": {"lattice_angstrom": [[0.0, 4.361, 0.0], [-11.33, -2.18, 0.0], [-3.291, 0.799, 36.721]], "species": ["Pd", "Pd", "Pd", "Pd", "Pd", "Sc", "Sc", "Sc", "Sc", "Sc", "C", "C", "C", "C", "C", "C", "C", "C", "C", "C", "C", "C", "C", "C", "C", "C", "C", "C", "C", "C", "C", "C", "C", "C", "C", "C", "C", "C", "C", "C", "C", "C", "C", "C", "C", "C", "C", "C", "C", "C", "C", "C", "C", "C", "C", "C", "C", "C", "C", "C", "C", "C", "C", "C", "C", "C", "C", "C", "C", "C", "C", "C", "C", "C", "C", "C", "C", "C", "C", "C", "C", "C", "C", "C", "C", "C", "C", "C", "C", "C", "C", "C", "C", "C", "C", "C", "C", "C", "C", "C", "C", "C", "C", "C", "C", "C", "C", "C", "C", "C", "C", "C", "C", "C", "C", "C", "C", "C", "C", "C", "C", "C", "C", "C", "C", "C", "C", "C", "C", "C", "C", "C", "C", "C", "C", "C", "C", "C", "C", "C", "C", "C", "C", "C", "C", "C", "C", "C", "C", "C", "C", "C", "C", "C", "C", "C", "C", "C", "C", "C", "C", "C", "C", "C", "C", "C", "C", "C", "C", "C", "C", "C", "C", "C", "C", "C", "C", "C", "C", "C", "C", "C", "C", "C", "C", "C", "C", "C", "C", "C", "Sc", "Sc", "Sc", "Sc", "Sc", "Pd", "Pd", "Pd", "Pd", "Pd", "Sc", "Sc", "Sc", "Sc", "Sc", "Pd", "Pd", "Pd", "Pd", "Pd", "Sc", "Sc", "Sc", "Sc", "Sc", "Pd", "Pd", "Pd", "Pd", "Pd", "Sc", "Sc", "Sc", "Sc", "Sc"], "cartesian_positions_angstrom": [[-9.346, -1.147, -14.239], [-7.067, 1.029, -14.235], [-0.264, 3.259, -14.217], [-2.541, 1.025, -14.216], [-4.817, 3.26, -14.216], [-2.534, 3.133, -12.39], [-7.152, -1.205, -12.385], [-9.268, 0.99, -12.383], [-0.25, 1.15, -12.315], [-4.833, 1.16, -12.31], [-7.578, 0.02, -10.55], [-10.101, -0.008, -10.539], [-8.784, 2.199, -10.551], [-1.267, 2.192, -10.537], [-6.266, 2.172, -10.54], [-2.519, 0.008, -10.53], [-3.767, 2.188, -10.538], [-11.302, 2.148, -10.519], [-5.056, -0.027, -10.515], [-3.777, 0.724, -10.049], [-1.256, 0.722, -10.055], [-8.815, 0.726, -10.049], [-6.305, 0.728, -10.049], [-7.545, -1.454, -10.048], [-10.056, -1.453, -10.05], [-2.516, 2.898, -10.034], [-0.007, 2.907, -10.032], [-5.025, 2.909, -10.036], [-8.818, 0.736, -8.479], [-7.549, 2.913, -8.477], [-1.256, 0.733, -8.47], [-3.782, 0.726, -8.469], [-2.516, 2.914, -8.468], [-10.064, -1.453, -8.472], [-6.3, 0.724, -8.471], [-0.003, 2.902, -8.466], [-5.029, 2.9, -8.466], [-7.553, 1.457, -7.966], [-8.812, -0.72, -7.97], [-3.775, 3.635, -7.956], [0.005, 1.454, -7.959], [-2.523, 1.456, -7.97], [-5.039, 1.448, -7.96], [-10.075, 1.454, -7.959], [-1.255, 3.637, -7.962], [-6.292, -0.73, -7.963], [-7.554, 1.461, -6.418], [-8.805, -0.724, -6.424], [-10.068, 1.451, -6.415], [-2.522, 1.455, -6.422], [-1.26, 3.634, -6.419], [-3.775, 3.634, -6.412], [-5.037, 1.45, -6.417], [-11.33, -0.732, -6.416], [-6.298, -0.724, -6.42], [-7.552, 0.007, -5.903], [-5.038, -0.002, -5.907], [-1.26, 2.178, -5.907], [-10.07, -0.004, -5.908], [-3.78, 2.179, -5.904], [-2.516, 0.001, -5.903], [0.001, 4.357, -5.907], [-8.813, 2.184, -5.902], [-6.292, 2.184, -5.906], [-7.55, 0.002, -4.363], [-5.036, 0.004, -4.366], [-11.326, 2.18, -4.367], [-2.517, -0.0, -4.361], [-10.071, -0.001, -4.366], [-1.258, 2.176, -4.364], [-3.781, 2.181, -4.364], [-8.815, 2.179, -4.36], [-6.296, 2.182, -4.363], [-5.037, 2.912, -3.851], [-2.518, 2.904, -3.853], [-3.776, 0.727, -3.852], [0.001, 2.908, -3.853], [-1.256, 0.722, -3.852], [-8.811, 0.723, -3.853], [-10.072, -1.452, -3.85], [-6.293, 0.728, -3.851], [-7.557, -1.451, -3.852], [-5.036, 2.907, -2.313], [-2.518, 2.907, -2.313], [-3.777, 0.727, -2.313], [0.0, 2.907, -2.313], [-1.259, 0.727, -2.313], [-8.812, 0.727, -2.313], [-10.071, -1.454, -2.313], [-6.294, 0.727, -2.313], [-7.553, -1.454, -2.313], [-3.777, -0.727, -1.799], [-1.259, 3.634, -1.799], [-2.518, 1.454, -1.799], [-10.071, 1.454, -1.799], [0.0, 1.454, -1.799], [-7.553, 1.454, -1.799], [-8.812, -0.727, -1.799], [-5.036, 1.454, -1.799], [-6.294, -0.727, -1.799], [-3.777, -0.727, -0.257], [-1.259, 3.634, -0.257], [-2.518, 1.454, -0.257], [-10.071, 1.454, -0.257], [0.0, 1.454, -0.257], [-7.553, 1.454, -0.257], [-8.812, -0.727, -0.257], [-5.036, 1.454, -0.257], [-6.294, -0.727, -0.257], [-2.518, 0.0, 0.257], [0.0, 4.361, 0.257], [-1.259, 2.18, 0.257], [-8.812, 2.18, 0.257], [-10.071, 0.0, 0.257], [-6.294, 2.18, 0.257], [-7.553, 0.0, 0.257], [-3.777, 2.18, 0.257], [-5.036, 0.0, 0.257], [-2.518, 0.0, 1.799], [0.0, 4.361, 1.799], [-1.259, 2.18, 1.799], [-8.812, 2.18, 1.799], [-10.071, 0.0, 1.799], [-6.294, 2.18, 1.799], [-7.553, 0.0, 1.799], [-3.777, 2.18, 1.799], [-5.036, 0.0, 1.799], [-1.259, 0.727, 2.313], [-10.071, -1.454, 2.313], [0.0, 2.907, 2.313], [-7.553, -1.454, 2.313], [-8.812, 0.727, 2.313], [-5.036, 2.907, 2.313], [-6.294, 0.727, 2.313], [-2.518, 2.907, 2.313], [-3.777, 0.727, 2.313], [-1.256, 0.725, 3.854], [-10.071, -1.451, 3.852], [0.008, 2.912, 3.851], [-7.549, -1.455, 3.856], [-8.817, 0.726, 3.848], [-5.031, 2.908, 3.856], [-6.289, 0.734, 3.853], [-2.515, 2.907, 3.852], [-3.773, 0.726, 3.853], [-2.516, 1.453, 4.369], [-7.557, 1.45, 4.364], [-1.254, 3.632, 4.366], [-8.812, -0.728, 4.366], [-6.29, -0.721, 4.368], [-11.328, -0.721, 4.365], [-5.027, 1.454, 4.368], [-3.772, 3.634, 4.367], [-10.066, 1.457, 4.367], [-2.513, 1.453, 5.915], [-7.548, 1.451, 5.908], [-1.26, 3.634, 5.909], [-6.295, -0.727, 5.915], [-11.33, -0.728, 5.91], [-5.033, 1.455, 5.913], [-8.811, -0.724, 5.913], [-3.776, -0.728, 5.912], [-10.068, 1.459, 5.913], [-1.256, 2.186, 6.412], [-3.77, 2.179, 6.416], [-11.33, 2.179, 6.414], [-2.518, -0.004, 6.414], [-6.288, 2.181, 6.414], [-5.038, -0.0, 6.421], [-7.555, 0.002, 6.419], [-10.075, 0.002, 6.419], [-8.8, 2.179, 6.42], [-1.263, 2.188, 7.974], [-6.284, 2.187, 7.98], [-3.777, 2.189, 7.983], [-7.572, 0.009, 7.985], [-10.083, 0.01, 7.987], [-2.535, 0.004, 7.992], [-5.046, 0.011, 8.0], [-11.333, -2.174, 7.992], [-8.811, 2.188, 7.998], [-1.268, 0.76, 8.448], [-6.338, 0.76, 8.476], [-5.018, 2.898, 8.484], [-7.518, -1.424, 8.476], [-10.061, -1.463, 8.481], [-2.516, 2.908, 8.483], [-3.797, 0.72, 8.485], [-0.016, 2.913, 8.484], [-8.841, 0.713, 8.488], [-1.29, 3.915, 10.249], [-5.832, -0.369, 10.293], [-8.101, 1.837, 10.301], [-3.614, 1.951, 10.341], [-10.294, -0.234, 10.339], [-1.294, 1.82, 12.157], [-3.561, -0.304, 12.175], [-5.839, 1.837, 12.177], [-10.359, 1.875, 12.176], [-8.082, -0.337, 12.181], [-1.294, 4.025, 13.834], [-10.361, -0.325, 13.856], [-5.822, -0.332, 13.852], [-3.557, 1.856, 13.856], [-8.095, 1.85, 13.856], [-1.297, 1.847, 15.58], [-10.365, 1.852, 15.578], [-5.827, 1.849, 15.578], [-3.558, -0.327, 15.579], [-8.095, -0.33, 15.578], [-1.296, 4.028, 17.327], [-10.36, -0.331, 17.332], [-5.828, -0.332, 17.331], [-3.564, 1.851, 17.337], [-8.094, 1.85, 17.335], [-1.303, 1.845, 19.089], [-10.357, 1.845, 19.09], [-5.832, 1.846, 19.092], [-3.569, -0.33, 19.091], [-8.092, -0.33, 19.09], [-1.299, 4.023, 20.802], [-10.362, -0.338, 20.804], [-5.832, -0.337, 20.816], [-3.57, 1.853, 20.823], [-8.092, 1.853, 20.825]]}, "structure_relaxed_in_r2scan": {"lattice_angstrom": [[0.0, 4.361, 0.0], [-11.33, -2.18, 0.0], [-3.296, 0.765, 36.714]], "species": ["Pd", "Pd", "Pd", "Pd", "Pd", "Sc", "Sc", "Sc", "Sc", "Sc", "C", "C", "C", "C", "C", "C", "C", "C", "C", "C", "C", "C", "C", "C", "C", "C", "C", "C", "C", "C", "C", "C", "C", "C", "C", "C", "C", "C", "C", "C", "C", "C", "C", "C", "C", "C", "C", "C", "C", "C", "C", "C", "C", "C", "C", "C", "C", "C", "C", "C", "C", "C", "C", "C", "C", "C", "C", "C", "C", "C", "C", "C", "C", "C", "C", "C", "C", "C", "C", "C", "C", "C", "C", "C", "C", "C", "C", "C", "C", "C", "C", "C", "C", "C", "C", "C", "C", "C", "C", "C", "C", "C", "C", "C", "C", "C", "C", "C", "C", "C", "C", "C", "C", "C", "C", "C", "C", "C", "C", "C", "C", "C", "C", "C", "C", "C", "C", "C", "C", "C", "C", "C", "C", "C", "C", "C", "C", "C", "C", "C", "C", "C", "C", "C", "C", "C", "C", "C", "C", "C", "C", "C", "C", "C", "C", "C", "C", "C", "C", "C", "C", "C", "C", "C", "C", "C", "C", "C", "C", "C", "C", "C", "C", "C", "C", "C", "C", "C", "C", "C", "C", "C", "C", "C", "C", "C", "C", "C", "C", "C", "Sc", "Sc", "Sc", "Sc", "Sc", "Pd", "Pd", "Pd", "Pd", "Pd", "Sc", "Sc", "Sc", "Sc", "Sc", "Pd", "Pd", "Pd", "Pd", "Pd", "Sc", "Sc", "Sc", "Sc", "Sc", "Pd", "Pd", "Pd", "Pd", "Pd", "Sc", "Sc", "Sc", "Sc", "Sc"], "cartesian_positions_angstrom": [[-9.344, -1.122, -14.244], [-7.058, 1.055, -14.242], [-0.268, 3.292, -14.208], [-2.538, 1.034, -14.201], [-4.805, 3.296, -14.198], [-2.532, 3.146, -12.362], [-7.125, -1.16, -12.362], [-9.287, 1.032, -12.358], [-0.221, 1.176, -12.286], [-4.85, 1.185, -12.284], [-7.577, 0.025, -10.533], [-10.094, -0.018, -10.536], [-8.786, 2.206, -10.533], [-1.263, 2.185, -10.531], [-6.268, 2.167, -10.538], [-2.514, 0.011, -10.516], [-3.774, 2.183, -10.533], [-11.3, 2.138, -10.513], [-5.061, -0.042, -10.515], [-3.774, 0.717, -10.06], [-1.258, 0.718, -10.057], [-8.814, 0.732, -10.049], [-6.307, 0.726, -10.052], [-7.548, -1.45, -10.048], [-10.056, -1.456, -10.048], [-2.518, 2.895, -10.038], [-0.003, 2.895, -10.036], [-5.03, 2.898, -10.036], [-8.821, 0.727, -8.476], [-7.54, 2.912, -8.476], [-1.254, 0.724, -8.478], [-3.788, 0.723, -8.478], [-2.517, 2.905, -8.466], [-10.065, -1.458, -8.476], [-6.298, 0.731, -8.478], [-0.001, 2.898, -8.472], [-5.037, 2.905, -8.471], [-7.555, 1.456, -7.974], [-8.81, -0.729, -7.972], [-3.78, 3.63, -7.967], [0.004, 1.446, -7.969], [-2.521, 1.445, -7.972], [-5.039, 1.455, -7.966], [-10.075, 1.452, -7.969], [-1.254, 3.63, -7.969], [-6.29, -0.719, -7.966], [-7.556, 1.453, -6.422], [-8.812, -0.727, -6.42], [-10.074, 1.452, -6.425], [-2.517, 1.451, -6.418], [-1.257, 3.633, -6.421], [-3.776, 3.632, -6.418], [-5.036, 1.447, -6.42], [-11.328, -0.729, -6.423], [-6.294, -0.731, -6.421], [-7.553, -0.002, -5.914], [-5.036, -0.005, -5.91], [-1.257, 2.18, -5.912], [-10.072, 0.001, -5.912], [-3.778, 2.178, -5.913], [-2.516, -0.004, -5.911], [0.0, 4.36, -5.91], [-8.815, 2.178, -5.914], [-6.295, 2.176, -5.913], [-7.552, -0.001, -4.37], [-5.033, -0.01, -4.369], [-11.33, 2.184, -4.368], [-2.52, 0.004, -4.368], [-10.069, 0.0, -4.369], [-1.263, 2.184, -4.369], [-3.776, 2.178, -4.37], [-8.81, 2.182, -4.371], [-6.297, 2.173, -4.371], [-5.038, 2.899, -3.855], [-2.522, 2.91, -3.855], [-3.781, 0.726, -3.853], [-0.0, 2.909, -3.857], [-1.259, 0.73, -3.855], [-8.81, 0.728, -3.855], [-10.069, -1.453, -3.854], [-6.29, 0.72, -3.855], [-7.55, -1.455, -3.855], [-5.036, 2.907, -2.313], [-2.518, 2.907, -2.313], [-3.777, 0.727, -2.313], [0.0, 2.907, -2.313], [-1.259, 0.727, -2.313], [-8.812, 0.727, -2.313], [-10.071, -1.454, -2.313], [-6.294, 0.727, -2.313], [-7.553, -1.454, -2.313], [-3.777, -0.727, -1.799], [-1.259, 3.634, -1.799], [-2.518, 1.454, -1.799], [-10.071, 1.454, -1.799], [0.0, 1.454, -1.799], [-7.553, 1.454, -1.799], [-8.812, -0.727, -1.799], [-5.036, 1.454, -1.799], [-6.294, -0.727, -1.799], [-3.777, -0.727, -0.257], [-1.259, 3.634, -0.257], [-2.518, 1.454, -0.257], [-10.071, 1.454, -0.257], [0.0, 1.454, -0.257], [-7.553, 1.454, -0.257], [-8.812, -0.727, -0.257], [-5.036, 1.454, -0.257], [-6.294, -0.727, -0.257], [-2.518, 0.0, 0.257], [0.0, 4.361, 0.257], [-1.259, 2.18, 0.257], [-8.812, 2.18, 0.257], [-10.071, 0.0, 0.257], [-6.294, 2.18, 0.257], [-7.553, 0.0, 0.257], [-3.777, 2.18, 0.257], [-5.036, 0.0, 0.257], [-2.518, 0.0, 1.799], [0.0, 4.361, 1.799], [-1.259, 2.18, 1.799], [-8.812, 2.18, 1.799], [-10.071, 0.0, 1.799], [-6.294, 2.18, 1.799], [-7.553, 0.0, 1.799], [-3.777, 2.18, 1.799], [-5.036, 0.0, 1.799], [-1.259, 0.727, 2.313], [-10.071, -1.454, 2.313], [0.0, 2.907, 2.313], [-7.553, -1.454, 2.313], [-8.812, 0.727, 2.313], [-5.036, 2.907, 2.313], [-6.294, 0.727, 2.313], [-2.518, 2.907, 2.313], [-3.777, 0.727, 2.313], [-1.258, 0.729, 3.856], [-10.071, -1.453, 3.852], [0.005, 2.906, 3.855], [-7.556, -1.452, 3.858], [-8.814, 0.728, 3.855], [-5.032, 2.905, 3.856], [-6.293, 0.729, 3.856], [-2.515, 2.91, 3.858], [-3.772, 0.726, 3.856], [-2.516, 1.455, 4.368], [-7.556, 1.454, 4.368], [-1.252, 3.636, 4.362], [-8.819, -0.725, 4.365], [-6.292, -0.726, 4.367], [-11.326, -0.727, 4.361], [-5.03, 1.451, 4.371], [-3.776, 3.634, 4.372], [-10.07, 1.457, 4.363], [-2.516, 1.453, 5.916], [-7.543, 1.452, 5.914], [-1.256, 3.638, 5.91], [-6.294, -0.726, 5.913], [-11.335, -0.725, 5.908], [-5.031, 1.452, 5.919], [-8.81, -0.726, 5.914], [-3.776, -0.729, 5.925], [-10.07, 1.456, 5.913], [-1.26, 2.187, 6.415], [-3.771, 2.177, 6.424], [-11.327, 2.184, 6.42], [-2.515, -0.001, 6.424], [-6.284, 2.184, 6.416], [-5.042, -0.001, 6.424], [-7.557, -0.0, 6.418], [-10.077, -0.001, 6.411], [-8.8, 2.178, 6.416], [-1.265, 2.194, 7.982], [-6.276, 2.188, 7.98], [-3.776, 2.192, 7.99], [-7.559, 0.004, 7.984], [-10.074, 0.001, 7.985], [-2.532, 0.009, 8.005], [-5.039, 0.009, 8.0], [-11.325, -2.171, 8.002], [-8.8, 2.18, 7.994], [-1.261, 0.774, 8.458], [-6.333, 0.765, 8.469], [-5.021, 2.9, 8.477], [-7.508, -1.425, 8.47], [-10.046, -1.477, 8.466], [-2.513, 2.915, 8.485], [-3.796, 0.717, 8.469], [-0.012, 2.914, 8.48], [-8.827, 0.706, 8.472], [-1.289, 3.881, 10.213], [-5.854, -0.388, 10.264], [-8.094, 1.818, 10.276], [-3.612, 1.934, 10.314], [-10.302, -0.258, 10.309], [-1.298, 1.787, 12.129], [-3.556, -0.308, 12.162], [-5.836, 1.819, 12.18], [-10.37, 1.866, 12.167], [-8.091, -0.352, 12.184], [-1.299, 4.004, 13.807], [-10.372, -0.336, 13.825], [-5.823, -0.348, 13.822], [-3.556, 1.846, 13.825], [-8.102, 1.834, 13.828], [-1.298, 1.832, 15.611], [-10.373, 1.842, 15.601], [-5.827, 1.835, 15.598], [-3.556, -0.34, 15.604], [-8.1, -0.343, 15.597], [-1.298, 4.016, 17.33], [-10.363, -0.343, 17.331], [-5.83, -0.344, 17.325], [-3.566, 1.84, 17.332], [-8.098, 1.839, 17.328], [-1.305, 1.837, 19.064], [-10.354, 1.834, 19.062], [-5.833, 1.835, 19.052], [-3.574, -0.337, 19.054], [-8.091, -0.339, 19.051], [-1.303, 4.015, 20.826], [-10.357, -0.347, 20.83], [-5.834, -0.352, 20.839], [-3.577, 1.848, 20.846], [-8.089, 1.849, 20.846]]}}], "notes_on_the_results": {"notes": ["the search could add or remove atoms at the chemical potentials given, as if from a reservoir, and the interface energy includes what that gained; had the two crystals been their only source, with pure elements left over, the same cells would give 2.69 J/m², or less if those elements reacted in turn"]}, "run_times": ["structure search with the learned potential PET-MAD, 4 runs (135 to 248 atoms): 826 to 1,411 s each on 16 vCPUs (AMD EPYC, Intel Xeon).", "r²SCAN relaxation in our DFT code (225 atoms): 1,222 s on 16 vCPUs (AMD EPYC).", "r²SCAN single point in our DFT code (225 atoms): 372 s on 16 vCPUs (AMD EPYC)."]}